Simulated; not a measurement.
{"formula": "ZnS", "space_group": "F-43m", "property": "the elastic constants, and the bulk, shear and Young's moduli", "method": {"name": "small strains, starting from the crystal as relaxed in AM05", "program": "VASP 6.6.1", "run_in": "AM05", "as_run": ["VASP strained the relaxed crystal, in AM05."], "in_general": "The cell is strained slightly along each independent direction, its atoms are relaxed, and the elastic constants are read from the stresses, in the ground state's own method and magnetic order. The moduli are Hill's means for a dense polycrystal at 0 K. They say how a perfect crystal gives at first, and nothing of when it yields or breaks. Our DFT code, VASP or ABINIT gives the forces and stresses, and our own scripts fit the constants to them. Outside our DFT code they also relax the atoms, and they correct VASP's stress for its cutoff."}, "notes": ["VASP strained the relaxed crystal, in AM05."], "values": {"bulk_modulus_in_GPa": 75, "shear_modulus_in_GPa": 36, "Young's_modulus_in_GPa": 92}, "structure": {"cell": {"a": 5.372}, "sites": [["Zn", "4a", 0, 0, 0], ["S", "4c", 0.25, 0.25, 0.25]], "relaxed_in": "AM05", "starting_structure": "a measured one from the Crystallography Open Database"}, "notes_on_the_results": {"notes": ["Elastic constants in GPa (atoms relaxed under strains of about 1%): C₁₁ = 105, C₁₂ = 60.8, C₄₄ = 49.2.", "A polycrystal, by Hill's mean: bulk modulus 75.5 GPa, shear modulus 35.6 GPa, Young's modulus 92.2 GPa, Poisson's ratio 0.30."]}, "run_times": {"this_calculation": ["The learned potential PET-OMat, finite-difference Hessian to precondition DFT's relaxation, 2 runs (2 atoms): 12 to 13 s each on 4 vCPUs (AMD EPYC).", "VASP, AM05 relaxation in a fixed cell for the elastic constants, 2 runs (2 atoms, 8×8×8 k-mesh, 3 steps): 25 to 46 s each on 16 vCPUs.", "Together these used 21 vCPU-minutes."]}}